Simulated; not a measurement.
{"formula": "Y8GaSn2", "space_group": "C2/m", "property": "Mössbauer parameters", "of": {"nucleus": "119Sn"}, "method": {"name": "r²SCAN", "program": "dft", "known_error": "In our tests its isomer shifts missed 27 measured ones by 0.12 mm/s on average, and its splittings were typically a quarter off, and too large for tin(II)."}, "notes": ["The parameters are for atoms at rest. Velocities are for the γ ray of 23.87 keV. The splitting has the sign of eQVzz, for the excited level's tabulated quadrupole moment Q of −132 mb (Stone, IAEA, INDC(NDS)-0833, 2021).", "The hyperfine field rests on the calculated magnetic order, leaves out its orbital and dipolar parts, and isn't given as a value. At Sb in Pd₂MnSb it was 15% too large (Phys. Rev. C 13, OSTI 7362589).", "The isomer shift is against CaSnO₃ or SnO₂, from the density at the nucleus by a straight line that is fitted to the measured shifts of 27 sites. How well it ranks similar crystals hasn't been tested.", "Spin–orbit coupling is left out, which can move the gradients at and beside Sn. In our tests it moved some heavy elements' by next to nothing, and Bi's in Bi₂Se₃ by over half.", "The gradients are those of the magnetic state, whose order, uneven filling of the orbitals or slight distortion can give a site a gradient or an asymmetry that the structure's symmetry forbids."], "caution": "The crystal's structure or ground state is in some doubt; see the notes after the results.", "structure": {"cell": {"a": 19.4, "b": 5.044, "c": 6.74, "beta": 104.63}, "sites": [["Y", "4i", 0.0899, 0, 0.465], ["Y", "4i", 0.1535, 0, 1.0008], ["Y", "4i", 0.2819, 0, 0.6777], ["Y", "4i", 0.4789, 0, 0.2181], ["Ga", "2a", 0, 0, 0], ["Sn", "4i", 0.3203, 0, 0.2453]], "relaxed_in": "r²SCAN", "starting_structure": "a calculated one from the Alexandria database"}, "values": {"sites": {"Sn": {"isomer_shift_mm_per_s": 1.71, "quadrupole_splitting_mm_per_s": -0.66, "Vzz_1e21_V_per_m2": 7.8, "asymmetry": 0.4, "Vzz_axis": "at 67° to its shortest bond (to Y)", "contact_hyperfine_field_T": null}}}, "ground_state": {"method": "r²SCAN", "program": "dft", "energy_above_hull_meV_per_atom": 121, "magnetic_order": "ferromagnetic"}, "notes_on_the_results": {"notes": ["At Sn the calculation gives a contact hyperfine field of −0.3 T, counted as positive along the crystal's net spin moment.", "By Löwdin's projections, Sn's valence shell holds 1.34 s and 3.29 p electrons, of which the p orbital along the axis of Vzz holds 1.06 electrons, and the two across it 1.12 each on average. These counts move charge from anions to cations, so they compare only between sites with like neighbours, and to about 0.03 electron. In our tests an imbalance of under 0.2 electron followed the gradient poorly. In a few test crystals an s electron was worth about +3.6 mm/s of shift, and a p electron −0.4.", "The remaining notes are on the crystal's structure and ground state.", "DFT often gives a metal weak moments that the real one lacks, so this one's may not be real."]}, "run_times": {"this_property": ["r²SCAN single point with electric field gradients, 2 runs (11 atoms, spin-polarised): 36 s (280 k-points) and 3.1 min (640 k-points) on 16 vCPUs.", "r²SCAN single point (11 atoms, 280 k-points, spin-polarised): 40 s on 16 vCPUs (AMD EPYC).", "Together these used 70 vCPU-minutes."]}}